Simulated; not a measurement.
{"formula": "CrRh4AgGa2", "space_group": "P4/mmm", "property": "electric field gradients and quadrupole couplings", "method": {"name": "r²SCAN", "program": "dft", "known_error": "In our tests on 74 crystals, none a known magnet or with a U, 83 quadrupole couplings lay typically 10% from the measured ones, but small ones can be far off, and in four salts with nearly degenerate d orbitals Fe's Mössbauer splittings were mostly 1.6 to 3 times too large."}, "notes": ["The gradients are for atoms at rest. Vzz is the tensor's principal value of largest size. A coupling is the size of eQVzz/h, for the isotope's tabulated quadrupole moment Q (Stone, IAEA, INDC(NDS)-0833, 2021). A site's number counts its element's sites in the structure's order.", "The gradients are those of the magnetic state, whose order, uneven filling of the orbitals or slight distortion can give a site a gradient or an asymmetry that the structure's symmetry forbids. Where it makes a site's atoms differ, the largest is given. An NQR line leaves out the hyperfine field of that order, which would split it.", "The remaining notes are on the crystal's structure and ground state.", "r²SCAN puts the magnetic metals Cr, Fe and Co too low in energy beside many of their compounds, so one that has been made can seem unstable, most of all where that element is among its competing phases.", "r²SCAN can give a metal moments that are too large, or that the real one lacks, and can choose the wrong order."], "caution": "Some of these results are doubtful; see the notes after them.", "structure": {"cell": {"a": 4.224, "c": 6.286}, "sites": [["Cr", "1a", 0, 0, 0], ["Rh", "4i", 0, 0.5, 0.2347], ["Ag", "1d", 0.5, 0.5, 0.5], ["Ga", "1b", 0, 0, 0.5], ["Ga", "1c", 0.5, 0.5, 0]], "relaxed_in": "r²SCAN", "starting_structure": "a calculated one from the Open Quantum Materials Database"}, "values": {"sites": {"Cr": {"Vzz_1e21_V_per_m2": -0.13, "asymmetry": 0.0, "isotope": "53Cr", "quadrupole_coupling_size_MHz": 0.484, "highest_NQR_line_MHz": 0.242}, "Rh": {"Vzz_1e21_V_per_m2": -4.85, "asymmetry": 0.6}, "Ag": {"Vzz_1e21_V_per_m2": 0.35, "asymmetry": 0.0}, "Ga1": {"Vzz_1e21_V_per_m2": 0.14, "asymmetry": 0.0, "Vzz_axis": "along c", "isotope": "69Ga", "quadrupole_coupling_size_MHz": 0.587, "highest_NQR_line_MHz": 0.293}, "Ga2": {"Vzz_1e21_V_per_m2": 0.2, "asymmetry": 0.0, "Vzz_axis": "along c", "isotope": "69Ga", "quadrupole_coupling_size_MHz": 0.815, "highest_NQR_line_MHz": 0.407}}}, "ground_state": {"method": "r²SCAN", "program": "dft", "energy_above_hull_meV_per_atom": 73, "magnetic_order": "antiferromagnetic"}, "notes_on_the_results": {"notes": ["At Ga1, a coarser mesh of k-points changes the gradient by 10%.", "By Löwdin's projections, Ga1's p orbital along the axis of Vzz holds 0.76 electrons, and the two across it 0.79 each on average; Ga2's p orbital along the axis of Vzz holds 0.81 electrons, and the two across it 0.80 each on average. These counts move charge from anions to cations, so they compare only between sites with like neighbours, and to about 0.03 electron. In our tests an imbalance of under 0.2 electron followed the gradient poorly.", "At Cr, Rh and Ag, a coarser mesh of k-points may change the gradient by up to a quarter, or by 0.04 × 10²¹ V/m² where it is small."]}, "run_times": {"this_property": ["r²SCAN single point with electric field gradients, 2 runs (16 atoms, spin-polarised): 31 s (392 k-points) and 48 s (810 k-points) on 16 vCPUs (AMD EPYC).", "r²SCAN single point (16 atoms, 392 k-points, spin-polarised): 39 s on 16 vCPUs (AMD EPYC).", "Together these used 31 vCPU-minutes."]}}